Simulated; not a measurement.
{"reaction": "HfF3Cl → HfF3 + Cl", "what": "Loss of Cl from chlorotrifluorohafnium as a radical, in the gas", "about": "Each species is calculated as one uncharged molecule in vacuum, in its lowest form found, whatever its form in a real solid, liquid or vapour. Molecules are chosen to fill series, and some have never been made.", "series": ["Loss of Cl from MF3Cl as a radical, in the gas", "Loss of X from HfF3X as a radical, in the gas", "Loss of Cl from HfClZ3 as a radical, in the gas", "Loss of Cl from HfClₙF₄₋ₙ as a radical, in the gas"], "method": {"program": "The DFT code, in Gaussian basis sets, with all electrons and scalar relativity (X2C).", "structures": "Shapes, conformers and spins were searched with the learned potential OrbMol-v2. The lowest few of each spin were then relaxed in PBE0-D3(BJ), which also gave the harmonic vibrations. That used x2c-TZVPPall on C and H, and the energies' basis on other atoms.", "energies": "Single points on those structures, each with a search for lower electronic states, in x2c-TZVPPall (quadruple zeta from K on) with added diffuse functions, and with no counterpoise correction. Open shells are unrestricted, and so is a singlet where that lowers it. Each species has the spin that is lowest in ωB97M-V, which is the main method. ωB97M(2) is a double hybrid. Its second-order term can fail badly for a partly filled d shell, above all in the first row.", "CCSD(T)": "On restricted Hartree–Fock orbitals, in x2c-TZVPPall, plus MP2's change on going to x2c-QZVPPall with added diffuse functions. Hf to Hg instead have cc-pwCVTZ-PP and cc-pwCVQZ-PP, with core potentials. The valence is correlated, with any shells just under it, and the rest is frozen. It isn't extrapolated to a complete basis.", "thermal_terms": "An ideal gas at 1 bar, of rigid rotors with PBE0-D3(BJ)'s unscaled harmonic vibrations. The entropy of modes under about 100 cm⁻¹ is damped by Grimme's formula. Only one conformer counts, so entropies and free energies of floppy molecules are rough. All the methods share these terms, and the spin–orbit shift.", "charges_and_bond_orders": "Intrinsic charges and spin populations come from the DFT code's own form of intrinsic atomic orbitals, and bond orders are Wiberg–Mayer indices in similar orbitals.", "spin_orbit_coupling": "Its shift is that of self-consistent two-component PBE0, in a triple-zeta basis with spin–orbit core potentials on heavy atoms. A light degenerate radical has its first-order lowering instead, and a free F, Cl or Br atom has its hydride's shift plus that lowering (an atom's from the DFT code's built-in PBE atom)."}, "check_against_measurements": "This reaction counts as unchecked, as the check had too few cases like it. On 30 measured transition metals' bond enthalpies (nearly all to F, Cl or methyl, and none of them to Zr or Hf), ωB97M-V is off by a mean of 18 kJ/mol (4.8%), and passes the marks that were set beforehand.", "check_of_the_search": "Of 139 random reactions that were searched again, with 2.5 times the effort and other random starts, 0 of 263 species and 2 of 32 saddles came out over 4 kJ/mol lower. The largest fall in a barrier was 41 kJ/mol (13%). The reaction enthalpies moved by a mean of 0.1 kJ/mol (0.04%). That leaves out 1 whose repeat hadn't ended.", "products_less_reactants": {"enthalpy_at_298_K_kJ_per_mol": {"ωB97M-V": 512.7, "PBE0-D3(BJ)": 503.6, "r²SCAN-D4": 510.6, "ωB97M(2)": 507.7, "CCSD(T)": 509.7}, "agreement": "The 5 values agree on its sign. They span 9 kJ/mol, or 2% of ωB97M-V's.", "its_parts_kJ_per_mol": {"ωB97M-V electronic energy": 518.7, "spin–orbit shift": -3.6, "PBE0-D3(BJ) zero-point energy": -4.9, "heating to 298 K": 2.6}, "PBE0-D3(BJ)_entropy_at_298_K_J_per_mol_K": 133, "ωB97M-V_Gibbs_energy_at_1_bar_kJ_per_mol": {"298 K": 473, "500 K": 447, "700 K": 421}, "D3(BJ)_dispersion's_part_of_PBE0's_value_kJ_per_mol": 4.2}, "the_broken_bond_in_PBE0-D3(BJ)": {"ligand": "Cl", "distances_Å": {"Hf–Cl": 2.324}, "bond_order": 1.01, "relaxed_force_constant_N_per_m": 254, "ligand's_intrinsic_charge_e": -0.37, "ligand's_Bader_charge_e": -0.64, "electronic_energy_to_part_the_unrelaxed_fragments_kJ_per_mol": 530, "their_relaxation_afterwards_kJ_per_mol": {"the rest": -22, "the ligand": 0}}, "ceilings_on_the_rate": {"method": "A rough ceiling, as no path was searched: the equilibrium constant, times the rate at which the two products would rejoin if every collision of hard spheres 5 Å across did so, and at most kT/h. A barrier to rejoining, a change of spin or the need to line up makes the real rate lower, perhaps by powers of ten. It's the forward rate alone, in the high-pressure limit, so a small molecule at a reactor's pressure can be far slower, and a surface far faster. The rates aren't checked against measurements, and an error of 10 kJ/mol changes one 8-fold at 300 °C. The methods share their entropies, whose error can be tenfold too, and isn't in the spread.", "200 °C": {"log10_of_the_rate_per_s": {"ωB97M-V": -39.9, "PBE0-D3(BJ)": -38.9, "r²SCAN-D4": -39.6, "ωB97M(2)": -39.3, "CCSD(T)": -39.5}, "spread_across_methods_in_powers_of_ten": 1.0, "in_ωB97M-V": {"set_by": "the products' parting", "ΔH_kJ_per_mol": 513, "log10_of_the_prefactor_of_exp(−ΔH/RT)_per_s": 16.7}}, "300 °C": {"log10_of_the_rate_per_s": {"ωB97M-V": -30.0, "PBE0-D3(BJ)": -29.2, "r²SCAN-D4": -29.9, "ωB97M(2)": -29.6, "CCSD(T)": -29.8}, "spread_across_methods_in_powers_of_ten": 0.8, "in_ωB97M-V": {"set_by": "the products' parting", "ΔH_kJ_per_mol": 513, "log10_of_the_prefactor_of_exp(−ΔH/RT)_per_s": 16.7}}, "400 °C": {"log10_of_the_rate_per_s": {"ωB97M-V": -23.1, "PBE0-D3(BJ)": -22.4, "r²SCAN-D4": -23.0, "ωB97M(2)": -22.8, "CCSD(T)": -22.9}, "spread_across_methods_in_powers_of_ten": 0.7, "in_ωB97M-V": {"set_by": "the products' parting", "ΔH_kJ_per_mol": 512, "log10_of_the_prefactor_of_exp(−ΔH/RT)_per_s": 16.6}}}, "species": [{"species": "HfF3Cl", "name": "chlorotrifluorohafnium", "formula": "ClF3Hf", "spin": "singlet", "starts_relaxed": {"by the learned potential": 16, "by DFT, until clearly higher": 3}, "in_PBE0-D3(BJ)": {"bonds_to_the_centre": [{"ligand": "F", "count": 3, "distances_Å": {"Hf–F": 1.881}, "bond_order": 0.86, "relaxed_force_constant_N_per_m": 441, "ligand's_intrinsic_charge_e": -0.48}, {"ligand": "Cl", "count": 1, "distances_Å": {"Hf–Cl": 2.324}, "bond_order": 1.01, "relaxed_force_constant_N_per_m": 254, "ligand's_intrinsic_charge_e": -0.37}], "angles_degrees": {"Cl–Hf–F": [110], "F–Hf–F": [109]}, "centre's_charge_e": {"intrinsic": 1.81, "Bader": 2.73}, "dipole_moment_D": 0.04, "highest_filled_level_eV": -10.06, "orbital_gap_eV": 9.0, "zero_point_energy_kJ_per_mol": 18.9, "entropy_at_298_K_J_per_mol_K": 350, "strongest_harmonic_infrared_bands_[cm⁻¹,km/mol]": [[127, 14], [168, 32], [391, 67], [665, 279], [682, 65]], "atoms_Å": "Hf 0.000 0.000 0.000; F 1.384 -1.026 -0.755; F 0.591 1.777 0.176; F -0.392 -0.679 1.710; Cl -1.888 -0.084 -1.352"}}, {"species": "HfF3", "name": "hafnium trifluoride", "formula": "F3Hf", "spin": "doublet", "⟨S²⟩_in_ωB97M-V": 0.751, "starts_relaxed": {"by the learned potential": 16, "by DFT, until clearly higher": 5}, "in_PBE0-D3(BJ)": {"bonds_to_the_centre": [{"ligand": "F", "count": 3, "distances_Å": {"Hf–F": 1.89}, "bond_order": 0.85, "relaxed_force_constant_N_per_m": 423, "ligand's_intrinsic_charge_e": -0.5}], "angles_degrees": {"F–Hf–F": [120]}, "centre's_charge_e": {"intrinsic": 1.5, "Bader": 2.2}, "centre's_intrinsic_spin_population": 1.03, "dipole_moment_D": 0.0, "highest_filled_level_eV": -6.08, "orbital_gap_eV": 3.48, "zero_point_energy_kJ_per_mol": 14.0, "entropy_at_298_K_J_per_mol_K": 318, "strongest_harmonic_infrared_bands_[cm⁻¹,km/mol]": [[154, 16], [656, 308]], "atoms_Å": "Hf 0.000 0.000 0.000; F 0.913 -1.106 -1.232; F 0.021 1.878 -0.219; F -0.929 -0.771 1.455"}}, {"species": "Cl", "name": "chlorine atom", "formula": "Cl", "smiles": "[Cl]", "spin": "doublet", "⟨S²⟩_in_ωB97M-V": 0.752}], "run_times": ["search over shapes, conformers and spins, with the learned potential OrbMol-v2, 2 runs (4 to 5 atoms): 15 to 16 s each on 4 vCPUs (AMD EPYC).", "PBE0-D3(BJ) relaxations and vibrations, in the DFT code, 3 runs (1 to 5 atoms): 5 to 378 s each on 4 vCPUs (AMD EPYC, Intel Xeon).", "single points in four functionals, with PBE0's charges and bond orders, in the DFT code, 3 runs (1 to 5 atoms): 7 to 98 s each on 4 vCPUs (AMD EPYC, Intel Xeon).", "PBE0 single points without and with spin–orbit coupling, in the DFT code, 3 runs (2 to 5 atoms): 3 to 26 s each on 4 vCPUs (AMD EPYC).", "CCSD(T) in a triple-zeta basis, and MP2 in a quadruple-zeta one, in the DFT code, 2 runs (4 to 5 atoms): 46 to 74 s each on 8 vCPUs (AMD EPYC).", "CCSD(T) in a triple-zeta basis, and MP2 in a quadruple-zeta one, in the DFT code (1 atoms): 4 s on 4 vCPUs (AMD EPYC).", "PBE0-D3(BJ) single points of the two unrelaxed fragments, in the DFT code (4 atoms): 12 s on 4 vCPUs (AMD EPYC)."]}